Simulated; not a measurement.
{"formula": "LaY3Co", "space_group": "C2/m", "property": "magnetic moments under pressure", "method": {"name": "r²SCAN, from cells of slightly less and more volume with the shape and atoms relaxed, at 0 K", "program": "dft", "known_error": "In our tests of r²SCAN on three strongly magnetic metals, the net moment's fall with pressure was within 12% of the measured one in two of them, but three times too small in YFe₂, and in 29 crystals whose d ln m/d ln V was 1 or more, another meta-GGA found no magnetic order in half, and typically differed by a factor of two in the rest."}, "notes": ["The remaining notes are on the crystal's structure and ground state.", "r²SCAN puts the magnetic metals Cr, Fe and Co too low in energy beside many of their compounds, so one that has been made can seem unstable, most of all where that element is among its competing phases."], "caution": "The crystal's structure or ground state is in some doubt; see the notes after the results.", "structure": {"cell": {"a": 11.608, "b": 8.499, "c": 8.315, "beta": 133.65}, "sites": [["La", "4i", 0.0329, 0, 0.3198], ["Y", "4i", 0.4534, 0, 0.7518], ["Y", "8j", 0.2487, 0.2959, 0.7928], ["Co", "4i", 0.2456, 0, 0.8911]], "relaxed_in": "r²SCAN", "starting_structure": "a calculated one from the Alexandria database"}, "values": {"log_moment_slope_with_log_volume": 1.39, "hydrostatic_bulk_modulus_GPa": 42.3}, "ground_state": {"method": "r²SCAN", "program": "dft", "energy_above_hull_meV_per_atom": 14, "magnetic_order": "ferromagnetic", "kind_of_order_is_decided_in_this_method": false}, "notes_on_the_results": {"notes": ["With 2% less and more volume (steps of 0.02 in ln V), and the shape and atoms relaxed, in the same magnetic order, the pressure changes by +0.88 and −0.81 GPa, which is a bulk modulus of 42.3 GPa. Each 1% of volume changes a by 0.30%, b by 0.33% and c by 0.40%, and the angles too.", "The integral of the spin density's size, which is 0.20 μB per atom, changes by −2.79% when squeezed and by +2.78% when stretched, so d ln m/d ln V is 1.39. The net moment changes by −0.005 and +0.003 μB per formula unit.", "The remaining notes are on the crystal's structure and ground state.", "The magnetic order is undecided, since a rougher run with opposed spins, which are slight within the atomic spheres, ended near or below parallel spins and wasn't followed up. DFT often gives a metal weak moments that the real one lacks, so this one's may not be real."]}, "run_times": {"this_property": ["r²SCAN relaxation in a fixed cell, 9 runs (10 atoms, 288 k-points, spin-polarised): from 49 s (2 steps) to 5.8 min (6 steps) on 16 vCPUs, summing to 20 min."]}}